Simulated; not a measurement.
{"material": "Pt₃Sn on β-Ga₂O₃(100)", "family": "contacts to zinc oxide and gallium oxide", "design": {"semiconductor": "beta-Ga2O3", "face": "(100)", "contact": "Pt3Sn"}, "name": "Pt₃Sn on β-Ga₂O₃(100)", "semiconductor": "beta-Ga2O3", "semiconductor_face": "(100)", "contact": "Pt3Sn", "contact_structure": "relaxed from COD 1523555", "contact_space_group": "Pm-3m", "spin": "none, so any magnetic order is left out", "terminating_element": null, "segregated_element": null, "method": "Periodic cells of alternating semiconductor and contact, each with two interfaces and its own orientation of the contact, which takes the strain. The learned potential PET-MAD chose each cell's endings and arrangement. The DFT code then relaxed all but the semiconductor's middle in r²SCAN (PAW, 480 eV). A barrier joins r²SCAN's Fermi level to the bulk's HSE06 band edges through the electrostatic potential in that middle. It and the interface energy are means of the cell's two interfaces. The interface energy is against the bulk semiconductor and the strained contact, whose strain energy is the learned potential's, at the chemical potentials given, which are in the middle of any range that is left free, and against the pure element for any added atoms. That with no reservoir has each cell at the potentials that favour it least, of those that the two crystals allow. A relaxation has settled once its forces are under 0.12 eV/Å and the next step promises under 0.03 eV, or once they are under 0.35 eV/Å and two steps have gained under 0.03 eV.", "check_against_measurements": {"summary": "This method failed its comparison with measurements on such contacts. Against published electron barriers of 28 contacts on ZnO and β-Ga₂O₃, it was 0.57 eV off (root mean square), and 0.28 eV too low on average. The difference between two contacts was 0.75 eV off, which is worse than the 0.25 eV of predicting none, as it makes barriers vary with the metal far more than measured ones do. Compounds and interface energies are unchecked. That comparison came before the search was made to favour stoichiometric faces, and a rerun of most of its cases was still worse than predicting none. The calculated gaps of ZnO and β-Ga₂O₃ are only 2.50 and 4.19 eV, against a measured 3.35 (as quoted in Allen's thesis, University of Canterbury, 2008) and 4.88 (as quoted by Mock et al., Physical Review B 96, 245205, 2017), so hole barriers are probably too low. So these values are this method's, and aren't known to be a real contact's.", "properties": {}}, "notes": ["every interface is clean and at 0 K; the search lets the outer 3 to 4 Å of each crystal mix, which for a reactive metal can take up most or all of the contact, as that may be only 11 Å thick", "the search is short and can miss the lowest arrangement, and the barriers have no image lowering or band bending", "the k-mesh is shifted to leave out the zone's centre, so states at a band's very edge aren't sampled; a negative barrier means that the Fermi level lies in the band, and its size is rough", "in choosing the cells, any more or less O than a stoichiometric face has was priced at whichever end of the semiconductor's range of chemical potentials favours it least"], "caution": "Some of these results are doubtful; see the notes after them.", "electron_barrier_eV": 0.82, "hole_barrier_eV": 3.37, "hse06_band_gap_eV": 4.19, "interface_energy_J_per_m2": 1.69, "interface_energy_with_no_reservoir_J_per_m2": 2.05, "values_are": "means over the cells", "cells_without_a_result": 0, "barrier_standard_error_eV": 0.28, "barrier_standard_error_is": "from these cells' scatter", "chemical_potentials_against_the_elements_eV": {"Ga": -2.61, "O": -1.74, "Pt": -0.28, "Sn": -0.85}, "cells": [{"contact_face": "(110)", "contact_strains_percent": [2.0, 0.6], "area_angstrom2": 70.6, "formula": "Ga64O96Pt38Sn16", "electron_barrier_eV": 0.54, "hole_barrier_eV": 3.64, "interface_energy_J_per_m2": 1.67, "rough_electron_barriers_at_the_semiconductors_upper_and_lower_faces_from_the_field_in_its_middle_eV": [0.61, 0.48], "k_mesh": [6, 2, 1], "largest_force_eV_per_angstrom": 0.034, "relaxation_settled": true, "thickest_mixed_layer_angstrom": 0.0, "contact_atoms": 54, "contact_atoms_over_3.6_angstrom_from_the_semiconductors": 42, "structure_from_the_learned_potential": {"lattice_angstrom": [[0.0, 5.808, 0.0], [-12.153, 0.0, 0.0], [-3.62, -3.41, 38.695]], "species": ["Sn", "Sn", "Sn", "Pt", "Pt", "Pt", "Pt", "Pt", "Pt", "Pt", "Pt", "Pt", "Pt", "Sn", "Pt", "Pt", "Sn", "Sn", "O", "O", "O", "O", "O", "O", "O", "O", "Ga", "Ga", "Ga", "Ga", "Ga", "Ga", "Ga", "Ga", "O", "O", "O", "O", "O", "O", "O", "O", "Ga", "Ga", "Ga", "Ga", "Ga", "Ga", "Ga", "Ga", "O", "O", "O", "O", "O", "O", "O", "O", "O", "O", "O", "O", "O", "O", "O", "O", "Ga", "Ga", "Ga", "Ga", "Ga", "Ga", "Ga", "Ga", "O", "O", "O", "O", "O", "O", "O", "O", "Ga", "Ga", "Ga", "Ga", "Ga", "Ga", "Ga", "Ga", "O", "O", "O", "O", "O", "O", "O", "O", "O", "O", "O", "O", "O", "O", "O", "O", "Ga", "Ga", "Ga", "Ga", "Ga", "Ga", "Ga", "Ga", "O", "O", "O", "O", "O", "O", "O", "O", "Ga", "Ga", "Ga", "Ga", "Ga", "Ga", "Ga", "Ga", "O", "O", "O", "O", "O", "O", "O", "O", "O", "O", "O", "O", "O", "O", "O", "O", "Ga", "Ga", "Ga", "Ga", "Ga", "Ga", "Ga", "Ga", "O", "O", "O", "O", "O", "O", "O", "O", "Ga", "Ga", "Ga", "Ga", "Ga", "Ga", "Ga", "Ga", "O", "O", "O", "O", "O", "O", "O", "O", "Sn", "Sn", "Sn", "Sn", "Pt", "Pt", "Pt", "Pt", "Pt", "Pt", "Pt", "Pt", "Sn", "Pt", "Pt", "Pt", "Sn", "Sn", "Pt", "Pt", "Pt", "Pt", "Pt", "Pt", "Pt", "Pt", "Pt", "Sn", "Sn", "Sn", "Pt", "Pt", "Pt", "Pt", "Pt", "Pt"], "cartesian_positions_angstrom": [[-1.509, 4.005, -16.253], [-9.608, 3.981, -16.177], [-5.57, 3.983, -16.173], [-1.51, 1.103, -16.211], [-5.574, 1.105, -16.217], [-9.603, 1.106, -16.215], [-7.588, 2.532, -14.756], [-11.545, 5.465, -14.705], [-3.638, 5.455, -14.713], [-7.59, 5.482, -14.639], [-11.678, 2.474, -14.644], [-3.502, 2.468, -14.64], [-1.514, 4.094, -13.63], [-1.514, 1.046, -13.455], [-9.601, 3.873, -13.464], [-5.579, 3.867, -13.457], [-5.559, 1.079, -13.438], [-9.62, 1.084, -13.435], [-7.597, 1.706, -11.003], [-1.516, 1.581, -11.108], [-10.648, 1.643, -11.033], [-4.539, 1.644, -11.033], [-7.598, 4.287, -10.933], [-1.518, 4.149, -10.99], [-10.663, 4.225, -10.969], [-4.527, 4.226, -10.97], [-6.109, 3.011, -10.814], [-9.086, 3.009, -10.808], [-12.123, 2.931, -10.762], [-3.068, 2.932, -10.764], [-7.594, 0.109, -10.038], [-4.552, 0.048, -10.043], [-10.635, 0.047, -10.042], [-1.516, -0.014, -10.059], [-6.065, 0.084, -9.018], [-9.123, 0.084, -9.017], [-0.012, 0.049, -9.029], [-3.022, 0.049, -9.03], [-6.069, 2.914, -8.9], [-9.122, 2.912, -8.896], [-0.008, 2.876, -8.877], [-3.029, 2.876, -8.879], [-7.594, 2.941, -7.856], [-4.564, 2.933, -7.837], [-10.627, 2.932, -7.834], [-1.519, 2.927, -7.814], [-9.112, 5.759, -7.049], [-6.078, 5.76, -7.049], [-12.152, 5.754, -7.041], [-3.038, 5.754, -7.041], [-7.594, 4.556, -7.009], [-4.553, 4.555, -7.01], [-10.637, 4.554, -7.008], [-1.518, 4.55, -6.998], [-7.595, 1.353, -6.9], [-10.64, 1.341, -6.893], [-4.55, 1.342, -6.895], [-1.518, 1.333, -6.887], [-3.038, 0.153, -5.064], [0.001, 0.153, -5.064], [-9.114, 0.153, -5.069], [-6.076, 0.153, -5.069], [-3.038, 2.77, -4.931], [0.0, 2.77, -4.931], [-9.115, 2.77, -4.931], [-6.076, 2.77, -4.931], [-1.519, 1.561, -4.864], [-10.634, 1.561, -4.864], [-7.596, 1.561, -4.864], [-4.557, 1.561, -4.864], [-3.038, 4.38, -4.054], [0.0, 4.38, -4.054], [-9.115, 4.38, -4.054], [-6.076, 4.38, -4.054], [-1.519, 4.423, -3.02], [-10.634, 4.423, -3.02], [-7.596, 4.423, -3.02], [-4.557, 4.423, -3.02], [-1.519, 1.426, -2.931], [-10.634, 1.426, -2.931], [-7.596, 1.426, -2.931], [-4.557, 1.426, -2.931], [0.0, 1.469, -1.897], [-9.115, 1.469, -1.897], [-6.076, 1.469, -1.897], [-3.038, 1.469, -1.897], [-1.519, 4.288, -1.087], [-10.634, 4.288, -1.087], [-7.596, 4.288, -1.087], [-4.557, 4.288, -1.087], [0.0, 3.079, -1.02], [-9.115, 3.079, -1.02], [-6.076, 3.079, -1.02], [-3.038, 3.079, -1.02], [0.0, 5.69, -0.913], [-9.115, 5.69, -0.913], [-6.076, 5.69, -0.913], [-3.038, 5.69, -0.913], [-1.519, 4.504, 0.913], [-10.634, 4.504, 0.913], [-7.596, 4.504, 0.913], [-4.557, 4.504, 0.913], [-1.519, 1.308, 1.02], [-10.634, 1.308, 1.02], [-7.596, 1.308, 1.02], [-4.557, 1.308, 1.02], [0.0, 0.099, 1.087], [-9.115, 0.099, 1.087], [-6.076, 0.099, 1.087], [-3.038, 0.099, 1.087], [-1.519, 2.918, 1.897], [-10.634, 2.918, 1.897], [-7.596, 2.918, 1.897], [-4.557, 2.918, 1.897], [0.0, 2.961, 2.931], [-9.115, 2.961, 2.931], [-6.076, 2.961, 2.931], [-3.038, 2.961, 2.931], [0.0, 5.772, 3.02], [-9.115, 5.772, 3.02], [-6.076, 5.772, 3.02], [-3.038, 5.772, 3.02], [-10.634, 0.006, 4.054], [-7.596, 0.006, 4.054], [-4.557, 0.006, 4.054], [-1.519, 0.006, 4.054], [0.0, 2.826, 4.864], [-9.115, 2.826, 4.864], [-6.076, 2.826, 4.864], [-3.038, 2.826, 4.864], [-10.634, 1.616, 4.931], [-7.596, 1.616, 4.931], [-4.557, 1.616, 4.931], [-1.519, 1.616, 4.931], [-10.636, 4.23, 5.058], [-7.592, 4.231, 5.061], [-4.557, 4.231, 5.063], [-1.521, 4.23, 5.062], [-9.118, 3.047, 6.879], [0.001, 3.04, 6.884], [-6.075, 3.042, 6.889], [-3.04, 3.038, 6.891], [-9.12, 5.633, 6.976], [-12.154, 5.628, 6.983], [-6.078, 5.625, 6.996], [-3.039, 5.621, 6.992], [-1.518, 4.426, 7.055], [-10.635, 4.431, 7.056], [-7.603, 4.433, 7.056], [-4.56, 4.426, 7.059], [-9.121, 1.447, 7.799], [-12.148, 1.441, 7.805], [-6.08, 1.443, 7.811], [-3.039, 1.437, 7.81], [-7.607, 1.487, 8.838], [-10.632, 1.483, 8.849], [-1.515, 1.461, 8.844], [-4.558, 1.469, 8.853], [-1.507, 4.307, 9.035], [-7.618, 4.329, 9.032], [-10.633, 4.332, 9.041], [-4.559, 4.314, 9.049], [-3.026, 4.292, 10.063], [-6.097, 4.356, 10.065], [-9.122, 4.359, 10.091], [-12.147, 4.348, 10.087], [-7.619, 1.456, 10.725], [-10.635, 1.449, 10.74], [-1.485, 1.436, 10.725], [-4.613, 1.477, 10.736], [-2.981, 0.114, 11.006], [-6.112, 0.195, 10.944], [-12.137, 0.183, 10.994], [-9.121, 0.194, 11.008], [-3.031, 2.663, 11.001], [-6.116, 2.733, 11.012], [-12.149, 2.716, 11.023], [-9.128, 2.726, 11.035], [-3.746, 0.582, 13.332], [-1.036, 3.482, 14.07], [-5.27, 3.53, 14.074], [-9.168, 3.487, 14.112], [-1.152, 0.622, 14.325], [-9.149, 0.588, 14.385], [-11.223, 2.082, 15.404], [-11.242, 4.908, 15.366], [-3.179, 4.865, 15.437], [-3.208, 2.13, 15.476], [-7.093, 2.074, 15.441], [-7.112, 4.939, 15.47], [-5.153, 0.598, 16.806], [-1.058, 3.511, 16.9], [-9.206, 3.509, 16.9], [-5.137, 3.518, 16.928], [-1.069, 0.631, 16.983], [-9.199, 0.634, 16.996], [-7.176, 4.954, 18.298], [-11.201, 4.998, 18.24], [-3.087, 4.975, 18.269], [-7.158, 2.047, 18.285], [-11.206, 2.096, 18.341], [-3.104, 2.059, 18.301], [-9.182, 0.604, 19.751], [-1.079, 0.603, 19.738], [-5.129, 0.587, 19.627], [-9.165, 3.501, 19.702], [-1.098, 3.506, 19.7], [-5.131, 3.512, 19.727], [-7.135, 2.047, 21.118], [-11.211, 1.985, 21.183], [-3.121, 2.038, 21.128], [-7.157, 4.974, 21.15], [-11.21, 4.895, 21.062], [-3.105, 4.966, 21.136]]}, "structure_relaxed_in_r2scan": {"lattice_angstrom": [[0.0, 5.808, 0.0], [-12.153, 0.0, 0.0], [-3.64, -3.273, 38.758]], "species": ["Sn", "Sn", "Sn", "Pt", "Pt", "Pt", "Pt", "Pt", "Pt", "Pt", "Pt", "Pt", "Pt", "Sn", "Pt", "Pt", "Sn", "Sn", "O", "O", "O", "O", "O", "O", "O", "O", "Ga", "Ga", "Ga", "Ga", "Ga", "Ga", "Ga", "Ga", "O", "O", "O", "O", "O", "O", "O", "O", "Ga", "Ga", "Ga", "Ga", "Ga", "Ga", "Ga", "Ga", "O", "O", "O", "O", "O", "O", "O", "O", "O", "O", "O", "O", "O", "O", "O", "O", "Ga", "Ga", "Ga", "Ga", "Ga", "Ga", "Ga", "Ga", "O", "O", "O", "O", "O", "O", "O", "O", "Ga", "Ga", "Ga", "Ga", "Ga", "Ga", "Ga", "Ga", "O", "O", "O", "O", "O", "O", "O", "O", "O", "O", "O", "O", "O", "O", "O", "O", "Ga", "Ga", "Ga", "Ga", "Ga", "Ga", "Ga", "Ga", "O", "O", "O", "O", "O", "O", "O", "O", "Ga", "Ga", "Ga", "Ga", "Ga", "Ga", "Ga", "Ga", "O", "O", "O", "O", "O", "O", "O", "O", "O", "O", "O", "O", "O", "O", "O", "O", "Ga", "Ga", "Ga", "Ga", "Ga", "Ga", "Ga", "Ga", "O", "O", "O", "O", "O", "O", "O", "O", "Ga", "Ga", "Ga", "Ga", "Ga", "Ga", "Ga", "Ga", "O", "O", "O", "O", "O", "O", "O", "O", "Sn", "Sn", "Sn", "Sn", "Pt", "Pt", "Pt", "Pt", "Pt", "Pt", "Pt", "Pt", "Sn", "Pt", "Pt", "Pt", "Sn", "Sn", "Pt", "Pt", "Pt", "Pt", "Pt", "Pt", "Pt", "Pt", "Pt", "Sn", "Sn", "Sn", "Pt", "Pt", "Pt", "Pt", "Pt", "Pt"], "cartesian_positions_angstrom": [[-1.512, 3.951, -16.26], [-9.65, 3.915, -16.209], [-5.542, 3.921, -16.203], [-1.512, 1.039, -16.26], [-5.59, 1.046, -16.266], [-9.596, 1.055, -16.262], [-7.589, 2.561, -14.881], [-11.525, 5.413, -14.75], [-3.657, 5.398, -14.781], [-7.591, 5.482, -14.626], [-11.697, 2.449, -14.712], [-3.483, 2.432, -14.692], [-1.518, 4.096, -13.638], [-1.51, 1.035, -13.499], [-9.605, 3.807, -13.47], [-5.575, 3.806, -13.465], [-5.562, 1.052, -13.498], [-9.615, 1.059, -13.497], [-7.597, 1.71, -10.974], [-1.518, 1.58, -11.067], [-10.657, 1.648, -10.992], [-4.533, 1.645, -10.995], [-7.597, 4.284, -10.868], [-1.518, 4.141, -10.902], [-10.68, 4.224, -10.893], [-4.51, 4.223, -10.892], [-6.102, 3.024, -10.847], [-9.091, 3.024, -10.841], [-12.128, 2.933, -10.745], [-3.062, 2.931, -10.748], [-7.596, 0.115, -10.027], [-4.549, 0.055, -10.02], [-10.642, 0.056, -10.021], [-1.519, -0.008, -10.034], [-6.067, 0.092, -8.987], [-9.124, 0.093, -8.986], [-0.016, 0.054, -8.987], [-3.022, 0.054, -8.987], [-6.068, 2.917, -8.894], [-9.124, 2.917, -8.89], [-0.01, 2.874, -8.843], [-3.028, 2.873, -8.845], [-7.595, 2.945, -7.876], [-4.571, 2.935, -7.841], [-10.62, 2.936, -7.838], [-1.52, 2.93, -7.802], [-9.111, 5.758, -7.05], [-6.08, 5.758, -7.05], [-12.151, 5.751, -7.037], [-3.041, 5.751, -7.037], [-7.595, 4.55, -6.982], [-4.557, 4.549, -6.973], [-10.634, 4.549, -6.972], [-1.519, 4.546, -6.954], [-7.595, 1.356, -6.878], [-10.637, 1.344, -6.867], [-4.554, 1.344, -6.868], [-1.519, 1.332, -6.855], [-3.041, 0.161, -5.035], [0.003, 0.161, -5.035], [-9.112, 0.161, -5.04], [-6.078, 0.161, -5.041], [-3.038, 2.77, -4.931], [0.0, 2.77, -4.931], [-9.115, 2.77, -4.931], [-6.076, 2.77, -4.931], [-1.519, 1.561, -4.864], [-10.634, 1.561, -4.864], [-7.596, 1.561, -4.864], [-4.557, 1.561, -4.864], [-3.038, 4.38, -4.054], [0.0, 4.38, -4.054], [-9.115, 4.38, -4.054], [-6.076, 4.38, -4.054], [-1.519, 4.423, -3.02], [-10.634, 4.423, -3.02], [-7.596, 4.423, -3.02], [-4.557, 4.423, -3.02], [-1.519, 1.426, -2.931], [-10.634, 1.426, -2.931], [-7.596, 1.426, -2.931], [-4.557, 1.426, -2.931], [0.0, 1.469, -1.897], [-9.115, 1.469, -1.897], [-6.076, 1.469, -1.897], [-3.038, 1.469, -1.897], [-1.519, 4.288, -1.087], [-10.634, 4.288, -1.087], [-7.596, 4.288, -1.087], [-4.557, 4.288, -1.087], [0.0, 3.079, -1.02], [-9.115, 3.079, -1.02], [-6.076, 3.079, -1.02], [-3.038, 3.079, -1.02], [0.0, 5.69, -0.913], [-9.115, 5.69, -0.913], [-6.076, 5.69, -0.913], [-3.038, 5.69, -0.913], [-1.519, 4.504, 0.913], [-10.634, 4.504, 0.913], [-7.596, 4.504, 0.913], [-4.557, 4.504, 0.913], [-1.519, 1.308, 1.02], [-10.634, 1.308, 1.02], [-7.596, 1.308, 1.02], [-4.557, 1.308, 1.02], [0.0, 0.099, 1.087], [-9.115, 0.099, 1.087], [-6.076, 0.099, 1.087], [-3.038, 0.099, 1.087], [-1.519, 2.918, 1.897], [-10.634, 2.918, 1.897], [-7.596, 2.918, 1.897], [-4.557, 2.918, 1.897], [0.0, 2.961, 2.931], [-9.115, 2.961, 2.931], [-6.076, 2.961, 2.931], [-3.038, 2.961, 2.931], [0.0, 5.772, 3.02], [-9.115, 5.772, 3.02], [-6.076, 5.772, 3.02], [-3.038, 5.772, 3.02], [-10.634, 0.006, 4.054], [-7.596, 0.006, 4.054], [-4.557, 0.006, 4.054], [-1.519, 0.006, 4.054], [0.0, 2.826, 4.864], [-9.115, 2.826, 4.864], [-6.076, 2.826, 4.864], [-3.038, 2.826, 4.864], [-10.634, 1.616, 4.931], [-7.596, 1.616, 4.931], [-4.557, 1.616, 4.931], [-1.519, 1.616, 4.931], [-10.633, 4.221, 5.029], [-7.587, 4.223, 5.038], [-4.556, 4.223, 5.04], [-1.524, 4.222, 5.038], [-9.116, 3.041, 6.856], [0.008, 3.038, 6.857], [-6.068, 3.032, 6.875], [-3.04, 3.029, 6.875], [-9.114, 5.63, 6.938], [-12.145, 5.626, 6.94], [-6.068, 5.626, 6.976], [-3.039, 5.624, 6.972], [-1.513, 4.427, 7.051], [-10.629, 4.427, 7.051], [-7.593, 4.429, 7.054], [-4.554, 4.42, 7.065], [-9.116, 1.436, 7.788], [-12.144, 1.433, 7.788], [-6.064, 1.434, 7.834], [-3.046, 1.43, 7.832], [-7.607, 1.474, 8.819], [-10.63, 1.471, 8.821], [-1.503, 1.454, 8.817], [-4.553, 1.456, 8.879], [-1.488, 4.292, 8.991], [-7.613, 4.31, 8.995], [-10.625, 4.319, 9.005], [-4.548, 4.301, 9.024], [-3.006, 4.28, 10.044], [-6.092, 4.328, 10.048], [-9.115, 4.336, 10.072], [-12.137, 4.327, 10.069], [-7.617, 1.43, 10.718], [-10.628, 1.431, 10.727], [-1.476, 1.412, 10.712], [-4.603, 1.437, 10.808], [-2.941, 0.103, 10.937], [-6.137, 0.163, 10.899], [-12.124, 0.166, 10.942], [-9.125, 0.176, 10.95], [-2.992, 2.665, 10.969], [-6.122, 2.712, 10.977], [-12.137, 2.698, 10.989], [-9.124, 2.707, 10.996], [-3.826, 0.718, 13.348], [-1.055, 3.554, 14.188], [-5.354, 3.596, 14.146], [-9.211, 3.557, 14.209], [-1.212, 0.739, 14.218], [-9.191, 0.676, 14.322], [-11.264, 2.097, 15.496], [-11.29, 5.009, 15.381], [-3.211, 4.937, 15.37], [-3.244, 2.172, 15.515], [-7.112, 2.111, 15.459], [-7.151, 5.049, 15.475], [-5.182, 0.664, 16.83], [-1.071, 3.574, 16.954], [-9.246, 3.562, 16.937], [-5.166, 3.613, 16.933], [-1.104, 0.702, 16.956], [-9.217, 0.703, 16.975], [-7.223, 5.005, 18.318], [-11.209, 5.139, 18.217], [-3.099, 5.069, 18.241], [-7.171, 2.108, 18.283], [-11.219, 2.21, 18.44], [-3.137, 2.156, 18.339], [-9.188, 0.684, 19.757], [-1.108, 0.673, 19.736], [-5.151, 0.638, 19.639], [-9.175, 3.566, 19.747], [-1.134, 3.567, 19.74], [-5.151, 3.576, 19.728], [-7.144, 2.141, 21.106], [-11.241, 1.971, 21.273], [-3.153, 2.1, 21.153], [-7.165, 5.069, 21.165], [-11.231, 4.912, 20.988], [-3.142, 5.03, 21.114]]}}, {"contact_face": "(100)", "contact_strains_percent": [6.7, 2.0], "area_angstrom2": 35.3, "formula": "Ga32O48Pt18Sn8", "electron_barrier_eV": 1.09, "hole_barrier_eV": 3.09, "interface_energy_J_per_m2": 1.72, "k_mesh": [6, 4, 1], "largest_force_eV_per_angstrom": 0.113, "relaxation_settled": true, "thickest_mixed_layer_angstrom": 0.0, "contact_atoms": 26, "contact_atoms_over_3.6_angstrom_from_the_semiconductors": 20, "structure_from_the_learned_potential": {"lattice_angstrom": [[0.0, 5.808, 0.0], [-6.077, 0.0, 0.0], [-3.666, -0.584, 38.36]], "species": ["Pt", "Pt", "Pt", "Pt", "Pt", "Sn", "Sn", "O", "O", "O", "O", "Ga", "Ga", "Ga", "Ga", "O", "O", "O", "O", "Ga", "Ga", "Ga", "Ga", "O", "O", "O", "O", "O", "O", "O", "O", "Ga", "Ga", "Ga", "Ga", "O", "O", "O", "O", "Ga", "Ga", "Ga", "Ga", "O", "O", "O", "O", "O", "O", "O", "O", "Ga", "Ga", "Ga", "Ga", "O", "O", "O", "O", "Ga", "Ga", "Ga", "Ga", "O", "O", "O", "O", "O", "O", "O", "O", "Ga", "Ga", "Ga", "Ga", "O", "O", "O", "O", "Ga", "Ga", "Ga", "Ga", "O", "O", "O", "O", "Sn", "Sn", "Pt", "Pt", "Pt", "Pt", "Pt", "Pt", "Pt", "Sn", "Sn", "Pt", "Pt", "Pt", "Pt", "Pt", "Pt", "Sn", "Sn"], "cartesian_positions_angstrom": [[-3.459, 5.446, -15.453], [-3.48, 2.484, -15.534], [-0.385, 5.404, -15.173], [-0.329, 2.482, -15.248], [-2.2, 3.791, -13.49], [-4.852, 3.976, -13.597], [-1.988, 1.063, -13.586], [-1.485, 1.61, -11.027], [-4.566, 1.686, -11.028], [-1.48, 4.193, -10.977], [-4.614, 4.244, -11.005], [-3.038, 2.948, -10.857], [-0.001, 2.905, -10.698], [-4.563, 0.072, -10.073], [-1.51, 0.012, -10.037], [-3.045, 0.048, -9.043], [-6.066, 0.063, -9.019], [-3.038, 2.907, -8.923], [-0.001, 2.897, -8.835], [-4.533, 2.937, -7.829], [-1.543, 2.935, -7.826], [-3.04, 5.763, -7.048], [0.004, 5.754, -7.047], [-4.549, 4.553, -6.994], [-1.525, 4.56, -7.008], [-1.528, 1.341, -6.895], [-4.547, 1.342, -6.895], [-3.037, 0.154, -5.063], [0.0, 0.153, -5.07], [-3.038, 2.77, -4.931], [0.0, 2.77, -4.931], [-1.519, 1.561, -4.864], [-4.557, 1.561, -4.864], [-3.038, 4.38, -4.054], [0.0, 4.38, -4.054], [-1.519, 4.423, -3.02], [-4.557, 4.423, -3.02], [-1.519, 1.426, -2.931], [-4.557, 1.426, -2.931], [0.0, 1.469, -1.897], [-3.038, 1.469, -1.897], [-1.519, 4.288, -1.087], [-4.557, 4.288, -1.087], [0.0, 3.079, -1.02], [-3.038, 3.079, -1.02], [0.0, 5.69, -0.913], [-3.038, 5.69, -0.913], [-1.519, 4.504, 0.913], [-4.557, 4.504, 0.913], [-1.519, 1.308, 1.02], [-4.557, 1.308, 1.02], [0.0, 0.099, 1.087], [-3.038, 0.099, 1.087], [-1.519, 2.918, 1.897], [-4.557, 2.918, 1.897], [0.0, 2.961, 2.931], [-3.038, 2.961, 2.931], [0.0, 5.772, 3.02], [-3.038, 5.772, 3.02], [-4.557, 0.006, 4.054], [-1.519, 0.006, 4.054], [0.0, 2.826, 4.864], [-3.038, 2.826, 4.864], [-4.557, 1.616, 4.931], [-1.519, 1.616, 4.931], [-4.557, 4.233, 5.068], [-1.518, 4.232, 5.062], [-3.029, 3.044, 6.892], [-0.007, 3.043, 6.893], [-3.032, 5.634, 7.006], [-0.006, 5.639, 6.995], [-4.56, 4.439, 7.048], [-1.518, 4.431, 7.048], [-3.014, 1.451, 7.823], [-0.02, 1.448, 7.828], [-4.554, 1.486, 8.834], [-1.519, 1.478, 8.914], [-4.563, 4.319, 9.022], [-1.512, 4.328, 9.039], [-3.042, 4.37, 10.043], [0.006, 4.313, 10.073], [-4.556, 1.476, 10.7], [-1.516, 1.436, 10.845], [-3.07, 0.189, 10.984], [-6.03, 0.145, 10.991], [-6.068, 2.7, 11.032], [-3.065, 2.766, 11.026], [-2.536, 3.363, 13.612], [-5.658, 0.479, 13.631], [-2.32, 0.619, 13.53], [-4.084, 4.832, 15.294], [-4.107, 1.943, 15.378], [-0.982, 4.782, 15.405], [-0.986, 1.954, 15.495], [-2.546, 0.442, 17.304], [-5.576, 3.392, 17.292], [-2.552, 3.389, 17.319], [-5.591, 0.458, 17.329], [-1.02, 4.822, 19.247], [-4.054, 1.922, 19.157], [-4.072, 4.83, 19.159], [-1.025, 1.918, 19.246], [-2.633, 0.446, 21.108], [-5.482, 3.39, 21.101], [-2.627, 3.393, 21.072], [-5.491, 0.47, 21.094]]}, "structure_relaxed_in_r2scan": {"lattice_angstrom": [[0.0, 5.808, 0.0], [-6.077, 0.0, 0.0], [-3.264, -0.27, 38.548]], "species": ["Pt", "Pt", "Pt", "Pt", "Pt", "Sn", "Sn", "O", "O", "O", "O", "Ga", "Ga", "Ga", "Ga", "O", "O", "O", "O", "Ga", "Ga", "Ga", "Ga", "O", "O", "O", "O", "O", "O", "O", "O", "Ga", "Ga", "Ga", "Ga", "O", "O", "O", "O", "Ga", "Ga", "Ga", "Ga", "O", "O", "O", "O", "O", "O", "O", "O", "Ga", "Ga", "Ga", "Ga", "O", "O", "O", "O", "Ga", "Ga", "Ga", "Ga", "O", "O", "O", "O", "O", "O", "O", "O", "Ga", "Ga", "Ga", "Ga", "O", "O", "O", "O", "Ga", "Ga", "Ga", "Ga", "O", "O", "O", "O", "Sn", "Sn", "Pt", "Pt", "Pt", "Pt", "Pt", "Pt", "Pt", "Sn", "Sn", "Pt", "Pt", "Pt", "Pt", "Pt", "Pt", "Sn", "Sn"], "cartesian_positions_angstrom": [[-3.728, 5.171, -15.723], [-3.695, 2.192, -15.515], [-0.679, 5.157, -15.335], [-0.667, 2.251, -15.164], [-2.442, 3.697, -13.559], [-5.073, 3.788, -13.721], [-2.306, 0.74, -13.59], [-1.462, 1.635, -10.993], [-4.565, 1.697, -11.004], [-1.436, 4.215, -10.861], [-4.614, 4.258, -10.966], [-3.01, 2.996, -10.926], [0.014, 2.925, -10.661], [-4.552, 0.086, -10.063], [-1.494, 0.05, -10.007], [-3.04, 0.072, -9.006], [-6.046, 0.09, -8.973], [-3.031, 2.921, -8.92], [0.017, 2.903, -8.792], [-4.509, 2.945, -7.826], [-1.542, 2.946, -7.838], [-3.033, 5.768, -7.05], [0.013, 5.754, -7.045], [-4.537, 4.553, -6.951], [-1.519, 4.56, -6.972], [-1.527, 1.351, -6.868], [-4.537, 1.349, -6.86], [-3.032, 0.164, -5.029], [0.002, 0.161, -5.041], [-3.038, 2.77, -4.931], [0.0, 2.77, -4.931], [-1.519, 1.561, -4.864], [-4.557, 1.561, -4.864], [-3.038, 4.38, -4.054], [0.0, 4.38, -4.054], [-1.519, 4.423, -3.02], [-4.557, 4.423, -3.02], [-1.519, 1.426, -2.931], [-4.557, 1.426, -2.931], [0.0, 1.469, -1.897], [-3.038, 1.469, -1.897], [-1.519, 4.288, -1.087], [-4.557, 4.288, -1.087], [0.0, 3.079, -1.02], [-3.038, 3.079, -1.02], [0.0, 5.69, -0.913], [-3.038, 5.69, -0.913], [-1.519, 4.504, 0.913], [-4.557, 4.504, 0.913], [-1.519, 1.308, 1.02], [-4.557, 1.308, 1.02], [0.0, 0.099, 1.087], [-3.038, 0.099, 1.087], [-1.519, 2.918, 1.897], [-4.557, 2.918, 1.897], [0.0, 2.961, 2.931], [-3.038, 2.961, 2.931], [0.0, 5.772, 3.02], [-3.038, 5.772, 3.02], [-4.557, 0.006, 4.054], [-1.519, 0.006, 4.054], [0.0, 2.826, 4.864], [-3.038, 2.826, 4.864], [-4.557, 1.616, 4.931], [-1.519, 1.616, 4.931], [-4.565, 4.224, 5.037], [-1.529, 4.223, 5.032], [-3.048, 3.036, 6.865], [-0.022, 3.037, 6.86], [-3.056, 5.635, 6.965], [-0.026, 5.642, 6.95], [-4.581, 4.437, 7.046], [-1.536, 4.431, 7.047], [-3.046, 1.441, 7.833], [-0.045, 1.441, 7.829], [-4.586, 1.475, 8.826], [-1.544, 1.465, 8.888], [-4.603, 4.299, 8.979], [-1.54, 4.302, 8.988], [-3.075, 4.322, 10.006], [-0.032, 4.297, 10.054], [-4.596, 1.435, 10.718], [-1.557, 1.393, 10.854], [-3.103, 0.15, 10.884], [-6.09, 0.127, 10.936], [-6.106, 2.688, 10.995], [-3.093, 2.736, 10.986], [-2.304, 3.498, 13.707], [-5.101, 0.727, 13.706], [-2.288, 0.787, 13.602], [-3.811, 4.912, 15.502], [-3.86, 2.055, 15.772], [-0.681, 5.017, 15.217], [-0.71, 2.064, 15.432], [-2.231, 0.465, 17.416], [-5.563, 3.642, 17.34], [-2.203, 3.531, 17.411], [-5.519, 0.555, 17.412], [-0.955, 4.966, 19.56], [-3.943, 2.11, 19.046], [-3.958, 4.986, 19.246], [-0.882, 2.023, 19.359], [-2.586, 0.687, 21.269], [-5.275, 3.38, 21.18], [-2.528, 3.41, 21.187], [-5.303, 0.605, 21.198]]}}], "notes_on_the_results": {"notes": ["the search could add or remove atoms at the chemical potentials given, as if from a reservoir, and the interface energy includes what that gained; had the two crystals been their only source, with pure elements left over, the same cells would give 2.05 J/m², or less if those elements reacted in turn", "the valence edge is the highest level on the k-mesh, without spin–orbit coupling, so the gap and the hole barrier may be a little over this method's converged values"]}, "run_times": ["structure search with the learned potential PET-MAD, 2 runs (106 to 214 atoms): 628 to 1,124 s each on 16 vCPUs (AMD EPYC).", "r²SCAN relaxation, 2 runs (106 to 214 atoms): 252 to 420 s each on 16 vCPUs (AMD EPYC).", "r²SCAN single point (214 atoms): 3,402 s on 16 vCPUs (Intel Xeon).", "r²SCAN single point (106 atoms): 282 s on 16 vCPUs (AMD EPYC)."]}